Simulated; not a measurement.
{"formula": "Sr(N3)2", "space_group": "Fddd", "property": "relaxed structure and ground state", "method": {"name": "revPBE", "program": "dft", "in_general": "The crystal is relaxed with density functional theory in a plane-wave PAW code, using revPBE, a GGA functional, with spin. DFT starts from a learned potential's guess (PET-MAD or PET-OMat) where that lies near the starting structure, and from the starting structure too where the guess goes far. A few collinear magnetic orders are tried wherever a moment survives, and the relaxation keeps the starting symmetry unless such an order lowers it. All this is at 0 K, for perfectly ordered crystals, without zero-point energy, spin–orbit coupling, a Hubbard U or long-range dispersion forces."}, "structure": {"origin_choice": 2, "cell": {"a": 6.236, "b": 11.796, "c": 12.539}, "sites": [["Sr", "8a", 0.125, 0.125, 0.125], ["N", "16g", 0.125, 0.125, 0.4981], ["N", "32h", 0.026, 0.3141, 1.0011]], "relaxed_in": "revPBE", "starting_structure": "a measured one from the Crystallography Open Database", "before_relaxation": {"space_group": "Fddd", "origin_choice": 2, "cell": {"a": 6.12, "b": 11.546, "c": 11.826}, "sites": [["Sr", "8a", 0.125, 0.125, 0.125], ["N", "16g", 0.125, 0.125, 0.4996], ["N", "32h", 0.0222, 0.3099, 0.9991]]}}, "values": {"volume_Å3_per_atom": 16.47, "density_g_per_cm3": 2.47, "formation_energy_eV_per_atom": -0.029, "band_gap_eV": 3.71, "least_direct_gap_eV": 3.71, "magnetic_order": "none"}, "measured": ["Measured at an unlisted temperature: a = 6.120 Å, b = 11.546 Å and c = 11.826 Å (Reckeweg and Simon, Zeitschrift für Naturforschung B 58, 1097, 2003; COD 7222771). The relaxed volume is 10.4% larger. In the measured cell, the relaxed fractional coordinates put every atom within 0.06 Å of its measured place."], "notes_on_the_results": {"notes": ["Relaxed Sr(N₃)₂: space group Fddd, 14 atoms in the primitive cell, 16.47 Å³ per atom, 2.47 g/cm³", "Neighbours: Sr has 8 N (4 at 2.78 and 4 at 2.79 Å) [4 more N at 3.50 Å]. N1 has 2 N at 1.18 Å (179° apart). N2 has 1 N at 1.18 Å and 2 Sr at 2.78 and 2.79 Å.", "Formation energy: −0.029 eV per atom, from fcc Sr (space group Fm-3m, ferromagnetic in revPBE, unlike the real metal) and N₂ molecules.", "Magnetism: no moments survive from a start with parallel spins.", "Band gap (revPBE): 3.71 eV, direct, at Γ."]}, "run_times": {"this_calculation": ["revPBE single point, 2 runs (14 atoms): 7 s (45 k-points, spin-polarised) and 21 s (192 k-points) on 4 vCPUs (AMD EPYC).", "revPBE relaxation (14 atoms, 45 k-points, 7 steps): 15 s on 4 vCPUs (AMD EPYC).", "revPBE single point with band energies, 2 runs (14 atoms, 45 k-points): 3 s (bands at 4 k-points) and 9 s (bands at 59 k-points) on 4 vCPUs (AMD EPYC).", "Together these used 3.7 vCPU-minutes."]}}